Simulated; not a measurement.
{"formula": "Sr2Ca2Zn3", "space_group": "R-3m", "property": "relaxed structure and formation energy", "method": {"name": "r²SCAN", "program": "dft", "known_error": "On alloys and other crystals with few anions or none in our tests, it missed measured formation enthalpies by 0.05 eV per atom and volumes by 1.5% on average. Its competing phases and elements may have used any of our builds. Put on one zero, their energies agreed within 0.13 meV per atom in nine of ten, but about one magnetic run in fifty ended in another state."}, "notes": ["A learned potential took the relaxation's first steps, and DFT finished it. No distortion of lower symmetry was looked for, except any that an order of spins or orbitals brings, so the crystal may be unstable against one.", "The hull is built from a list of measured and predicted phases of these elements, in the same method. Most of those were relaxed by a learned potential and then loosely by DFT, which in a few left the potential's cell as it was.", "The states at the Fermi level are averaged over about 0.1 eV.", "A label such as Zn1 counts that element's sites, in the structure's order.", "The formation energy is relative to fcc Sr (ferromagnetic in r²SCAN, unlike the real metal; the moments lower that metal by about 8 meV per Sr atom), fcc Ca and hcp Zn.", "Our list of phases has no other structure of this formula, so none was compared."], "values": {"formation_energy_eV_per_atom": -0.14, "energy_above_hull_meV_per_atom": 68, "cohesive_energy_eV_per_atom": 1.88, "band_gap_eV": 0.0, "states_at_fermi_level_per_eV_per_atom": 0.58, "unenhanced_sommerfeld_coefficient_mJ_per_K2_per_mol_of_atoms": 1.36, "density_g_per_cm3": 3.5, "volume_Å3_per_atom": 30.61, "magnetic_order": "none", "dimensions_of_bonding": 3, "is_polar": false, "nearest_neighbours_Å": {"Ca–Zn": 3.07, "Sr–Zn": 3.27}, "neighbours": {"Sr": "5 Zn (3 at 3.27, 1 at 3.29 and 1 at 3.62 Å), 3 Ca at 3.79 Å and 3 Sr at 3.86 Å", "Ca": "7 Zn (1 at 3.07, 3 at 3.20 and 3 at 3.21 Å), 3 Ca at 3.64 Å and 3 Sr at 3.79 Å", "Zn1": "6 Ca at 3.20 Å and 2 Sr at 3.29 Å", "Zn2": "4 Ca (1 at 3.07 and 3 at 3.21 Å) and 4 Sr (3 at 3.27 and 1 at 3.62 Å)"}, "shortest_distances_of_other_pairs_Å": {"Zn–Zn": 3.67}, "lowest_mixture_of_other_formulas": [{"formula": "CaZn2", "space_group": "Imma", "share_of_atoms": 0.429, "formation_energy_eV_per_atom": -0.318, "structure_is_from": "the Materials Project"}, {"formula": "CaZn", "space_group": "Pnma", "share_of_atoms": 0.286, "formation_energy_eV_per_atom": -0.252, "structure_is_by_analogy": true}, {"formula": "Sr", "share_of_atoms": 0.286}], "energy_above_that_mixture_meV_per_atom": 68}, "structure": {"cell": {"a": 5.252, "c": 26.911}, "sites": [["Sr", "6c", 0, 0, 0.1222], ["Ca", "6c", 0, 0, 0.3708], ["Zn", "3a", 0, 0, 0], ["Zn", "6c", 0, 0, 0.2567]], "relaxed_in": "r²SCAN", "before_relaxation": {"source": "a calculated one from the Alexandria database", "space_group": "R-3m", "cell": {"a": 5.308, "c": 26.934}, "sites": [["Sr", "6c", 0, 0, 0.1224], ["Ca", "6c", 0, 0, 0.3711], ["Zn", "3a", 0, 0, 0], ["Zn", "6c", 0, 0, 0.2555]]}}, "notes_on_the_results": {"notes": ["No lower state came from starting with parallel or opposed spins."]}, "run_times": {"relaxation_and_ground_state": ["The learned potential PET-MAD, first guess at the structure, which DFT may not use (7 atoms): 14 s on 4 vCPUs (AMD EPYC).", "r²SCAN single point, 10 runs: from 9 s (7 atoms, 196 k-points, light settings) to 63 s (14 atoms, 98 k-points, spin-polarised, light settings) on 4 vCPUs (Intel Xeon), summing to 5.0 min.", "r²SCAN single point, 2 runs (14 atoms, 100 k-points, spin-polarised, light settings): 6 to 51 s each on 16 vCPUs.", "r²SCAN relaxation (7 atoms, 196 k-points, 5 steps): 29 s on 4 vCPUs (Intel Xeon).", "r²SCAN single point with band energies (7 atoms, 256 k-points, bands at 150 k-points): 11 s on 16 vCPUs (Intel Xeon).", "Together these used 41 vCPU-minutes."]}}